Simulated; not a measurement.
{"formula": "La2Y3Ni2", "space_group": "C2/m", "property": "surface energy and work function", "of": {"face": "(2 0 -1)", "termination": "La, with Y at 1.65 Å beneath it as cut"}, "method": {"name": "r²SCAN on a slab", "program": "dft", "known_error": "In our r²SCAN tests on four faces of Fe and Ni, work functions were 0.25 to 1.0 eV too low, and Fe's mean surface energy matched measurement; other magnets' are untested."}, "notes": ["The slab was started in the crystal's magnetic order, and no other was tried at the face.", "The surface stress is rough: in our test on one face of a metal, it went from 0.8 to 1.9 N/m with the mesh and the thickness.", "The cut breaks 25.3 La–Y (3.79 to 3.81 Å) and 6.3 La–La (3.74 Å) bonds per nm², for the two new faces together.", "The slab is bare and stoichiometric. A learned potential (PET-OMat) chose its cut and starting positions, from which r²SCAN relaxed it. A reconstruction may have been missed, and no other thickness was tried."], "caution": "The crystal's structure or ground state is in some doubt; see the notes after the results.", "structure": {"cell": {"a": 12.526, "b": 3.647, "c": 9.244, "beta": 115.44}, "sites": [["La", "4i", 0.328, 0, 0.1944], ["Y", "2a", 0, 0, 0], ["Y", "4i", 0.1174, 0, 0.4235], ["Ni", "4i", 0.3298, 0, 0.7605]], "relaxed_in": "r²SCAN", "starting_structure": "a calculated one from the Alexandria database", "slab": {"atoms": 14, "thickness_A": 12.1, "surface_cell": {"a": 3.65, "b": 8.85, "gamma": 78.1}}}, "values": {"surface_energy_J_per_m2": 0.85, "work_function_eV": 2.78, "tensile_surface_stress_averaged_over_directions_N_per_m": 0.1, "outer_atoms_move_out_from_slab_middle_A": {"La": -0.24}}, "ground_state": {"method": "r²SCAN", "program": "dft", "energy_above_hull_meV_per_atom": 30, "magnetic_order": "ferromagnetic"}, "notes_on_the_results": {"notes": ["The remaining notes are on the crystal's structure and ground state.", "DFT often gives a metal weak moments that the real one lacks, so this one's may not be real."]}, "run_times": {"this_property": ["The learned potential PET-OMat, first guess at the structure, which DFT may not use (7 atoms): 6 s on 4 vCPUs (AMD EPYC).", "The learned potential PET-OMat, screening and relaxations of candidate slabs, 3 runs (at most 96 atoms): from 20 s (1 face) to 4.5 min (14 faces) on 16 vCPUs, summing to 5.3 min.", "r²SCAN relaxation in a fixed cell, 4 runs (spin-polarised, cell with vacuum): from 2.4 min (14 atoms, 50 k-points, 5 steps) to 9.4 min (42 atoms, 16 k-points, 5 steps) on 16 vCPUs (Intel Xeon), summing to 21 min.", "r²SCAN single point, 8 runs (spin-polarised): from 79 s (14 atoms, 105 k-points, cell with vacuum) to 8.9 min (42 atoms, 30 k-points, cell with vacuum) on 16 vCPUs, summing to 34 min.", "Together these used 16 vCPU-hours.", "These runs were for 4 cuts of its faces together."]}}